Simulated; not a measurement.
{"formula": "NpSn2S4", "space_group": "Cmmm", "property": "relaxed structure and formation energy", "method": {"name": "r²SCAN+rVV10", "program": "dft", "known_error": "On compounds of Pa to Cm in our tests, with or without rVV10, it missed over 50 measured formation enthalpies by 0.07 to 0.08 eV per atom and 147 volumes by 2.2% on average."}, "notes": ["A learned potential took the relaxation's first steps, and DFT finished it. No distortion of lower symmetry was looked for, except any that an order of spins or orbitals brings, so the crystal may be unstable against one.", "The values with spin–orbit coupling rest on a further run, with no atom moved and the spins started along c. All the others leave it out. With Pa to Cm we haven't tested the coupling's effect on the formation energy against measurement, and it can differ much between functionals and between programs.", "The hull is built from a list of measured and predicted phases of these elements, in the same method. Most of those were relaxed by a learned potential and then loosely by DFT, which in a few left the potential's cell as it was.", "In our tests the cohesive energies of Th to Cm missed by up to 1 eV per atom.", "A label such as S1 counts that element's sites, in the structure's order.", "Our list of phases has no other structure of this formula, so none was compared.", "A partly filled 5f shell has several states in r²SCAN, and a calculation can end in one that is up to 0.1 eV per atom above the lowest, with another gap and another ranking of the magnetic orders.", "The moments on neptunium are the spins alone, without the orbital moment, which opposes the spin and is usually as large or larger. The real moments on neptunium, and their order, may be quite different, or they may vanish.", "Neptunium has no stable isotope, so this crystal is radioactive.", "r²SCAN+rVV10 can give a metal moments that are too large, or that the real one lacks, and can choose the wrong order."], "caution": "Some of these results are doubtful; see the notes after them.", "structure": {"cell": {"a": 8.136, "b": 11.488, "c": 4.061}, "sites": [["Np", "2a", 0, 0, 0], ["Sn", "4f", 0.25, 0.25, 0.5], ["S", "4h", 0.2222, 0, 0.5], ["S", "4i", 0, 0.2352, 0]], "relaxed_in": "r²SCAN+rVV10", "before_relaxation": {"source": "a calculated one from the Alexandria database", "space_group": "Cmmm", "cell": {"a": 8.281, "b": 11.592, "c": 4.078}, "sites": [["Np", "2a", 0, 0, 0], ["Sn", "4f", 0.25, 0.25, 0.5], ["S", "4h", 0.2149, 0, 0.5], ["S", "4i", 0, 0.2335, 0]]}}, "values": {"formation_energy_eV_per_atom": -1.0, "energy_above_hull_meV_per_atom": 112, "cohesive_energy_eV_per_atom": 4.45, "band_gap_eV": 0.0, "states_at_fermi_level_per_eV_per_atom": 0.08, "unenhanced_sommerfeld_coefficient_mJ_per_K2_per_mol_of_atoms": 0.18, "density_g_per_cm3": 5.27, "volume_Å3_per_atom": 27.11, "magnetic_order": "antiferromagnetic", "kind_of_order_is_decided_in_this_method": false, "net_moment_μB_per_formula_unit": 0.0, "formation_energy_with_spin_orbit_eV_per_atom": -0.988, "band_gap_with_spin_orbit_eV": 0.0, "states_at_fermi_level_with_spin_orbit_per_eV_per_atom": 0.07, "dimensions_of_bonding": 3, "is_polar": false, "nearest_neighbours_Å": {"Np–S": 2.7, "Sn–S": 2.88}, "neighbours": {"Np": "6 S (2 at 2.70 and 4 at 2.72 Å) [NpS₆ octahedron, angles 83 to 97°]", "Sn": "6 S at 2.88 Å [SnS₆ octahedron, angles 83 to 97°]", "S1": "2 Np at 2.72 Å and 2 Sn at 2.88 Å", "S2": "1 Np at 2.70 Å and 4 Sn at 2.88 Å"}, "lowest_mixture_of_other_formulas": [{"formula": "Np3S5", "space_group": "Pnma", "share_of_atoms": 0.381, "formation_energy_eV_per_atom": -2.07, "structure_is_from": "the Materials Project"}, {"formula": "SnS", "space_group": "Pnma", "share_of_atoms": 0.381, "formation_energy_eV_per_atom": -0.522, "structure_is_from": "the Materials Project"}, {"formula": "Sn2S3", "space_group": "Pnma", "share_of_atoms": 0.238, "formation_energy_eV_per_atom": -0.523, "structure_is_from": "the Materials Project"}], "energy_above_that_mixture_meV_per_atom": 112}, "notes_on_the_results": {"notes": ["The states at the Fermi level are averaged over about 0.1 eV. Its bands overlap so little that this average may be what gives it most of them, so they and the Sommerfeld coefficient are only rough.", "Through its 6 S, Np shares edges with 2 Np and 8 Sn. Through its 6 S, Sn shares edges with 4 Np and 4 Sn, and corners with 6 Sn (Sn–S–Sn 171 to 173°).", "The formation energy is relative to α-Np, grey Sn and orthorhombic S₈.", "It has no gap, as the valence and conduction bands overlap, by at least 0.19 eV. r²SCAN puts the filled 5f levels of neptunium too high and the empty ones too low, which can close a gap.", "With spin–orbit coupling it has no gap, as the valence and conduction bands overlap by at least 0.09 eV. Without it there is none, as they overlap by at least 0.19 eV. The two overlaps come from different k-points, so a change in them needn't all be the coupling's.", "Its bands, in r²SCAN+rVV10, touch or overlap only slightly, and that functional can close a real gap.", "Its orders lie further apart than couplings of spins could put them, mostly by their fillings of the 5f orbitals, so the order is in doubt."]}, "run_times": {"relaxation_and_ground_state": ["The learned potential PET-OMat, first guess at the structure, which DFT may not use (7 atoms): 7 s on 4 vCPUs (AMD EPYC).", "r²SCAN+rVV10 single point, 4 runs (7 atoms, spin-polarised): from 46 s (252 k-points, light settings) to 70 s (180 k-points, light settings) on 4 vCPUs (Intel Xeon), summing to 4.1 min.", "r²SCAN+rVV10 single point, 8 runs (spin-polarised): from 12 s (14 atoms, 108 k-points, light settings) to 1.9 min (7 atoms, 540 k-points) on 16 vCPUs (Intel Xeon), summing to 5.8 min.", "r²SCAN+rVV10 relaxation, 2 runs (spin-polarised): 73 s (7 atoms, 224 k-points, 6 steps) and 4.0 min (14 atoms, 120 k-points, 9 steps) on 16 vCPUs (Intel Xeon).", "r²SCAN+rVV10 single point with band energies, 2 runs (14 atoms, 216 k-points, spin-polarised): 71 s (bands at 10 k-points) and 1.7 min (bands at 154 k-points) on 16 vCPUs (Intel Xeon).", "r²SCAN+rVV10 single point with density of states (14 atoms, 48 k-points, 384-point k-mesh for the density of states, spin-polarised): 51 s on 16 vCPUs (Intel Xeon).", "r²SCAN+rVV10+SOC single point with density of states (14 atoms, 48 k-points, 384-point k-mesh for the density of states): 18 min on 16 vCPUs (Intel Xeon).", "r²SCAN+rVV10+SOC single point with band energies (14 atoms, 48 k-points, bands at 12 k-points): 10 min on 16 vCPUs (Intel Xeon).", "Together these used 12 vCPU-hours."]}}